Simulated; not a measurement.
{"formula": "BiCuOS", "space_group": "P4/nmm", "property": "electric field gradients and quadrupole couplings", "method": {"name": "r²SCAN", "program": "dft", "known_error": "In our tests on 74 crystals, 83 quadrupole couplings of various elements lay typically 10% from the measured ones, and within 25% four times in five, though small ones can be far off."}, "notes": ["The gradients are for atoms at rest. Vzz is the tensor's principal value of largest size. A coupling is the size of eQVzz/h, for the isotope's tabulated quadrupole moment Q (Stone, IAEA, INDC(NDS)-0833, 2021, and for Bi arXiv:2503.19488). The gradients are calculated with harder PAW data than usual, which can change the gradients at elements other than Bi by about a tenth.", "Spin–orbit coupling is left out, which can move the gradients at and beside Bi. In our tests it moved some heavy elements' by next to nothing, and Bi's in Bi₂Se₃ by over half.", "The remaining notes are on the crystal's structure and ground state.", "The ground state's two gaps alone don't show whether spin–orbit coupling has inverted the bands.", "r²SCAN puts Cu's and Ag's filled d levels too high, so such a compound's gap is typically 0.6 to 1.1 eV too narrow, and can close.", "With spin–orbit coupling a gap in r²SCAN is usually too narrow, unless the bands are inverted, so it needn't be nearer the real one than the gap without."], "values": {"sites": {"Bi": {"Vzz_1e21_V_per_m2": -12.1, "asymmetry": 0.0, "Vzz_axis": "along c", "isotope": "209Bi", "quadrupole_coupling_size_MHz": 124, "highest_NQR_line_MHz": 20.7}, "Cu": {"Vzz_1e21_V_per_m2": -0.4, "asymmetry": 0.0, "isotope": "63Cu", "quadrupole_coupling_size_MHz": 2.14, "highest_NQR_line_MHz": 1.07}, "O": {"Vzz_1e21_V_per_m2": 0.5, "asymmetry": 0.0, "isotope": "17O", "quadrupole_coupling_size_MHz": 0.312, "highest_NQR_line_MHz": 0.094}, "S": {"Vzz_1e21_V_per_m2": -0.173, "asymmetry": 0.0, "isotope": "33S", "quadrupole_coupling_size_MHz": 0.29, "highest_NQR_line_MHz": 0.145}}}, "structure": {"origin_choice": 2, "cell": {"a": 3.858, "c": 8.624}, "sites": [["Bi", "2c", 0.25, 0.25, 0.3525], ["Cu", "2a", 0.75, 0.25, 0], ["O", "2b", 0.75, 0.25, 0.5], ["S", "2c", 0.25, 0.25, 0.8353]], "relaxed_in": "r²SCAN", "starting_structure": "a calculated one, made by putting other elements into a structure from the Materials Project or the Crystallography Open Database and relaxing it with the learned potential PET-OMat"}, "ground_state": {"method": "r²SCAN", "program": "dft", "energy_above_hull_meV_per_atom": 0, "magnetic_order": "none"}, "notes_on_the_results": {"notes": ["By Löwdin's projections, Bi's p orbital along the axis of Vzz holds 0.64 electrons, and the two across it 0.58 each on average. These counts move charge from anions to cations, so they compare only between sites with like neighbours, and to about 0.03 electron. In our tests an imbalance of under 0.2 electron followed the gradient poorly."]}, "run_times": {"this_property": ["r²SCAN single point with electric field gradients (8 atoms, 294 k-points, 800 eV cutoff): 13 s on 4 vCPUs (AMD EPYC).", "r²SCAN single point (8 atoms, 294 k-points): 9 s on 4 vCPUs (AMD EPYC).", "Together these used 88 vCPU-seconds."]}}